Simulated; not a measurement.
{"formula": "SrNiO3", "space_group": "P6_3mc", "property": "Seebeck coefficient against doping and temperature", "of": {"carriers": "electrons"}, "method": {"name": "Boltzmann equation at a constant relaxation time, on r²SCAN+U's bands with spin–orbit coupling", "program": "The DFT code and BoltzTraP2 26.3.1", "known_error": "In our only tests with gaps over 1 eV in r²SCAN, on three oxides and TiCoSb, whose gaps reach 2.2 eV, it fell short of all 14 measured coefficients, typically by a third."}, "notes": ["BoltzTraP2 interpolated the bands from 109 k-points that symmetry leaves distinct, and misses further points near the edges by about 2 meV.", "Each mass is that of one parabolic band with as many electrons and the same conductivity or Seebeck coefficient.", "The values without an axis are for grains of all orientations side by side.", "While one sign of carrier conducts, the coefficient depends on how the relaxation time changes with energy, and not on its length. The second set of values has scattering in proportion to the density of states, which in doped crystals missed measurements by more, nearly always falling short, and sometimes had the wrong sign.", "Doping only moves the Fermi level in the static crystal's bands, which is crude at 10²¹ per cm³. Phonon drag and polarons are left out, and whether the crystal can be so doped or so heated isn't calculated.", "The remaining notes are on the crystal's structure and ground state.", "In a compound of low-spin Fe, Co or Ni without moments, the gap in r²SCAN+U can be too wide as well as too narrow."], "caution": "Some of these results are doubtful; see the notes after them.", "values": {"net_doping_per_cm3": [1e+18, 1e+19, 1e+20, 1e+21], "seebeck_coefficient_microvolt_per_K": {"300 K": [-721, -523, -326, -142], "600 K": [-801, -602, -404, -210], "900 K": [-844, -646, -448, -251]}, "seebeck_coefficient_with_scattering_by_density_of_states_microvolt_per_K": {"300 K": [-662, -464, -268, -89], "600 K": [-747, -549, -351, -159], "900 K": [-795, -600, -401, -206]}, "seebeck_coefficient_by_axis_microvolt_per_K": {"a": {"300 K": [-715, -517, -320, -134], "600 K": [-796, -597, -400, -206], "900 K": [-844, -646, -448, -253]}, "c": {"300 K": [-728, -530, -333, -150], "600 K": [-806, -607, -409, -214], "900 K": [-844, -646, -447, -250]}}, "conductivity_over_relaxation_time_1e18_per_ohm_m_s": {"300 K": [0.014, 0.14, 1.4, 12], "600 K": [0.0095, 0.095, 0.94, 8.6], "900 K": [0.0067, 0.067, 0.67, 6.3]}, "conductivity_over_relaxation_time_by_axis_1e18_per_ohm_m_s": {"a": {"300 K": [0.011, 0.11, 1.1, 9.3], "600 K": [0.0071, 0.071, 0.7, 6.4], "900 K": [0.005, 0.05, 0.49, 4.6]}, "c": {"300 K": [0.02, 0.2, 1.9, 18], "600 K": [0.014, 0.14, 1.4, 13], "900 K": [0.01, 0.1, 1.0, 9.6]}}, "undoped_seebeck_coefficient_microvolt_per_K": {"900 K": 145}, "undoped_seebeck_coefficient_with_scattering_by_density_of_states_microvolt_per_K": {"900 K": 807}, "undoped_seebeck_coefficient_by_axis_microvolt_per_K": {"a": {"900 K": 376}, "c": {"900 K": -281}}, "undoped_conductivity_over_relaxation_time_1e18_per_ohm_m_s": {"900 K": 0.0002}, "undoped_conductivity_over_relaxation_time_by_axis_1e18_per_ohm_m_s": {"a": {"900 K": 0.0002}, "c": {"900 K": 0.00022}}, "undoped_carriers_of_each_sign_per_cm3": {"900 K": 1.3e+16}, "fermi_level_above_the_conduction_band_bottom_eV": {"300 K": [-0.15, -0.09, -0.03, 0.04], "600 K": [-0.37, -0.25, -0.14, -0.01], "900 K": [-0.62, -0.44, -0.26, -0.07]}, "conductivity_mass_in_electron_masses": {"300 K": [2.0, 2.0, 2.1, 2.3], "600 K": [3.0, 3.0, 3.0, 3.3], "900 K": [4.2, 4.2, 4.2, 4.5]}, "seebeck_mass_in_electron_masses": {"300 K": [5.8, 5.8, 5.8, 5.6], "600 K": [5.4, 5.4, 5.4, 5.3], "900 K": [5.0, 5.0, 5.0, 4.9]}, "highest_power_factor_over_relaxation_time_1e10_W_per_m_K2_s": {"300 K": 25, "600 K": 38, "900 K": 40}, "doping_at_that_power_factor_per_cm3": {"300 K": 7e+20, "600 K": 1e+21, "900 K": 1e+21}, "seebeck_coefficient_at_that_power_factor_microvolt_per_K": {"300 K": -164, "600 K": -210, "900 K": -251}, "gap_of_these_bands_eV": 1.78}, "structure": {"cell": {"a": 5.386, "c": 4.765}, "sites": [["Sr", "2b", "1/3", "2/3", 0], ["Ni", "2a", 0, 0, 0.1888], ["O", "6c", 0.1532, 0.8468, 0.4371]], "relaxed_in": "r²SCAN+U (U = 2.4 eV on Ni)", "starting_structure": "a calculated one from the Alexandria database"}, "ground_state": {"method": "r²SCAN+U", "program": "dft", "energy_above_hull_meV_per_atom": 16, "magnetic_order": "none"}, "notes_on_the_results": {"notes": ["The bands have a gap of 1.78 eV, against a gap of 1.78 eV without spin–orbit coupling.", "Within 0.3 eV of their bottom, the conduction bands have minima at a point near k = (0.5, 0, 0.37) (6 valleys), at L (3 valleys, in one spin–orbit branch, 0.06 eV higher), at Γ (one valley, 0.19 eV higher) and at Γ (one valley, 0.22 eV higher). Here k is in the reciprocal axes of the conventional cell. Valleys with a barrier of under 15 meV between them count as one. Where the coupling parts the spins, a valley that is named for a point may lie beside it.", "The undoped values hang on the gap, and the coefficient above all on the assumption that electrons and holes have the same relaxation time. At 900 K they hold only for a perfect crystal, since a real one's defects can outnumber so few carriers. At 900 K the coefficient can be tens of μV/K off, since the sums count no state over 18 kT from the Fermi level. At 300 and 600 K the gap is too wide for the sums to give them.", "The highest power factor is sought among the dopings of 10¹⁷ to 10²¹ per cm³ that give the coefficient the carriers' own sign, and leave the Fermi level within 0.5 eV of the gap. At 600 and 900 K it is still rising at one of those limits.", "The remaining notes are on the crystal's structure and ground state.", "The crystal lies 16 meV per atom above another structure of this formula, one from our own calculations in space group Pnma."]}, "run_times": {"this_property": ["r²SCAN+U+SOC single point with band energies, 3 runs (10 atoms, 5×5×5 k-mesh): from 10 s (bands at 21 k-points) to 18 s (bands at 88 k-points) on 16 vCPUs (AMD EPYC), summing to 42 s.", "BoltzTraP2, band interpolation and Boltzmann transport (10 atoms, 24 bands, 109 irreducible k-points): 8 s on 4 vCPUs (AMD EPYC).", "BoltzTraP2, band interpolation and search for valleys (10 atoms, 24 bands, 109 irreducible k-points): 4 s on 4 vCPUs (AMD EPYC).", "Together these used 12 vCPU-minutes."]}}